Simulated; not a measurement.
{"formula": "Zr2Se", "space_group": "Pnnm", "property": "surface energy and work function", "of": {"face": "(0 1 0)", "termination": "Se (out of ZrSe), with Zr at 0.63 Å, Zr (out of ZrSe) at 1.41 Å, Se at 2.25 Å, Zr at 2.89 Å, Zr2Se at 3.39 Å, Zr at 4.27 Å, Zr at 5.02 Å, Zr2Se at 5.90 Å, Zr at 6.40 Å, Se at 7.04 Å, ZrSe at 7.90 Å, Zr at 8.56 Å, Zr at 8.66 Å, ZrSe at 9.32 Å and Se at 10.18 Å beneath it as cut"}, "method": {"name": "r²SCAN on a slab", "program": "dft", "known_error": "In our r²SCAN tests, work functions were 0.2 eV too low on average and up to 0.7 (37 faces of 16 crystals), and five elements' mean surface energies within 21% of measurement; compounds' are untested."}, "notes": ["The surface stress is rough: in our test on one face of a metal, it went from 0.8 to 1.9 N/m with the mesh and the thickness.", "The cut isn't flat, but goes round some atoms.", "The cut breaks 26.1 Zr–Zr (3.20 to 3.72 Å) and 21.7 Zr–Se (2.74 to 3.40 Å) bonds per nm², for the two new faces together.", "The slab is bare and stoichiometric. A learned potential (PET-OMat) chose its cut and starting positions, from which r²SCAN relaxed it. A reconstruction may have been missed, and no other thickness was tried."], "caution": "The crystal's structure or ground state is in some doubt; see the notes after the results.", "structure": {"cell": {"a": 12.695, "b": 15.857, "c": 3.624}, "sites": [["Zr", "4g", 0.0322, 0.1105, 0], ["Zr", "4g", 0.0843, 0.5805, 0], ["Zr", "4g", 0.3002, 0.7038, 0], ["Zr", "4g", 0.3509, 0.4767, 0], ["Zr", "4g", 0.378, 0.9236, 0], ["Zr", "4g", 0.4213, 0.247, 0], ["Se", "4g", 0.078, 0.293, 0], ["Se", "4g", 0.1833, 0.8491, 0], ["Se", "4g", 0.2534, 0.0801, 0]], "relaxed_in": "r²SCAN", "starting_structure": "a measured one from the Crystallography Open Database", "slab": {"atoms": 36, "thickness_A": 15.9, "surface_cell": {"a": 3.62, "b": 12.7, "gamma": 90.0}}}, "values": {"surface_energy_J_per_m2": 1.39, "work_function_eV": 3.55, "tensile_surface_stress_averaged_over_directions_N_per_m": 0.7, "outer_atoms_move_out_from_slab_middle_A": {"Se": -0.12}}, "ground_state": {"method": "r²SCAN", "program": "dft", "energy_above_hull_meV_per_atom": 0, "magnetic_order": "none"}, "notes_on_the_results": {"notes": ["Another cut of this face gives 1.37 J/m².", "The remaining notes are on the crystal's structure and ground state.", "Learned potentials relaxed some other structures of this formula and put them higher, and DFT didn't calculate them, so one may still be lower."]}, "run_times": {"this_property": ["The learned potential PET-OMat, first guess at the structure, which DFT may not use (36 atoms): 7 s on 4 vCPUs (AMD EPYC).", "The learned potential PET-OMat, screening and relaxations of candidate slabs, 4 runs: from 39 s (at most 112 atoms, 1 face) to 4.1 min (at most 112 atoms, 11 faces) on 16 vCPUs, summing to 7.0 min.", "r²SCAN relaxation in a fixed cell, 5 runs (cell with vacuum): from 92 s (36 atoms, 30 k-points, 6 steps) to 7.5 min (72 atoms, 20 k-points, 8 steps) on 16 vCPUs (AMD EPYC), summing to 20 min.", "r²SCAN single point, 8 runs: from 64 s (36 atoms, 315 k-points) to 4.7 min (72 atoms, 45 k-points, cell with vacuum) on 16 vCPUs (AMD EPYC), summing to 19 min.", "Together these used 12 vCPU-hours.", "These runs were for 5 cuts of its faces together."]}}